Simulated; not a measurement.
{"formula": "SrIrZnGa", "space_group": "R3m", "property": "relaxed structure and formation energy", "method": {"name": "r²SCAN", "program": "our DFT code", "known_error": "On alloys and other crystals with few anions or none in our tests, it missed measured formation enthalpies by 0.05 eV per atom and volumes by 1.5% on average. Its competing phases and elements may have used any of our builds. Put on one zero, their energies agreed within 0.13 meV per atom in nine of ten, but about one magnetic run in fifty ended in another state."}, "notes": ["A learned potential took the relaxation's first steps, and DFT finished it. No distortion of lower symmetry was looked for, except any that an order of spins or orbitals brings, so the crystal may be unstable against one.", "The values with spin–orbit coupling rest on a further run, with no atom moved. All the others leave it out. In our tests on six compounds, our DFT code and VASP differed by 0.01 eV per atom on average in the coupling's effect on the formation energy.", "The hull is built from a list of measured and predicted phases of these elements, in the same method. Most of those were relaxed by a learned potential and then loosely by DFT, which in a few left the potential's cell as it was.", "In our tests the cohesive energies of 22 transition metals missed by 0.4 eV per atom on average, and a compound carries its elements' errors in proportion.", "The states at the Fermi level are averaged over about 0.1 eV.", "The formation energy is relative to fcc Sr (ferromagnetic in r²SCAN, unlike the real metal; the moments lower that metal by about 8 meV per Sr atom), fcc Ir, hcp Zn and α-Ga.", "Our list of phases has no other structure of this formula, so none was compared."], "structure": {"cell": {"a": 4.342, "c": 16.407}, "sites": [["Sr", "3a", 0, 0, 0], ["Ir", "3a", 0, 0, 0.1901], ["Zn", "3a", 0, 0, 0.811], ["Ga", "3a", 0, 0, 0.5287]], "relaxed_in": "r²SCAN", "before_relaxation": {"source": "a calculated one from the Alexandria database", "space_group": "R3m", "cell": {"a": 4.404, "c": 16.313}, "sites": [["Sr", "3a", 0, 0, 0], ["Ir", "3a", 0, 0, 0.1909], ["Zn", "3a", 0, 0, 0.8109], ["Ga", "3a", 0, 0, 0.5305]]}}, "values": {"formation_energy_eV_per_atom": -0.485, "energy_above_hull_meV_per_atom": 41, "cohesive_energy_eV_per_atom": 3.79, "band_gap_eV": 0.0, "states_at_fermi_level_per_eV_per_atom": 0.44, "unenhanced_sommerfeld_coefficient_mJ_per_K2_per_mol_of_atoms": 1.03, "density_g_per_cm3": 7.72, "volume_Å3_per_atom": 22.32, "magnetic_order": "none", "formation_energy_with_spin_orbit_eV_per_atom": -0.473, "band_gap_with_spin_orbit_eV": 0.0, "states_at_fermi_level_with_spin_orbit_per_eV_per_atom": 0.44, "dimensions_of_bonding": 3, "is_polar": true, "nearest_neighbours_Å": {"Ir–Ga": 2.51, "Ir–Zn": 2.62, "Sr–Zn": 3.1}, "neighbours": {"Sr": "4 Zn (1 at 3.10 and 3 at 3.45 Å), 4 Ir (1 at 3.12 and 3 at 3.44 Å) and 3 Ga at 3.38 Å", "Ir": "3 Ga at 2.51 Å, 3 Zn at 2.62 Å and 4 Sr (1 at 3.12 and 3 at 3.44 Å)", "Zn": "3 Ir at 2.62 Å, 3 Ga at 2.64 Å and 4 Sr (1 at 3.10 and 3 at 3.45 Å)", "Ga": "3 Ir at 2.51 Å, 3 Zn at 2.64 Å and 3 Sr at 3.38 Å"}, "lowest_mixture_of_other_formulas": [{"formula": "SrIrZn3", "space_group": "P4/nmm", "share_of_atoms": 0.417, "formation_energy_eV_per_atom": -0.379, "structure_is_from": "OQMD"}, {"formula": "SrIr2Ga2", "space_group": "Fddd", "share_of_atoms": 0.278, "formation_energy_eV_per_atom": -0.674, "structure_is_by_analogy": true}, {"formula": "Sr3Ir2Ga3", "space_group": "Pnma", "share_of_atoms": 0.222, "formation_energy_eV_per_atom": -0.586, "structure_is_from": "Alexandria"}, {"formula": "SrGa2", "space_group": "P6/mmm", "share_of_atoms": 0.083, "formation_energy_eV_per_atom": -0.602, "structure_is_from": "the Materials Project"}], "energy_above_that_mixture_meV_per_atom": 41}, "notes_on_the_results": {"notes": ["No lower state came from starting with parallel or opposed spins."]}, "run_times": {"relaxation_and_ground_state": ["The learned potential PET-MAD, first guess at the structure, which DFT may not use (4 atoms): 12 s on 4 vCPUs (AMD EPYC).", "Our DFT code, r²SCAN single point, 7 runs: from 6 s (4 atoms, 432 k-points, light settings) to 17 s (8 atoms, 256 k-points, spin-polarised, light settings) on 4 vCPUs (AMD EPYC), summing to 71 s.", "Our DFT code, r²SCAN single point, 2 runs (8 atoms, spin-polarised, light settings): 9 s (216 k-points) and 10 s (256 k-points) on 16 vCPUs (AMD EPYC).", "Our DFT code, r²SCAN relaxation (4 atoms, 500 k-points, 5 steps): 14 s on 4 vCPUs (AMD EPYC).", "Our DFT code, r²SCAN relaxation (4 atoms, 2,560 k-points, 4 steps): 17 s on 16 vCPUs (AMD EPYC).", "Our DFT code, r²SCAN single point with band energies (4 atoms, 675 k-points, bands at 264 k-points): 23 s on 4 vCPUs (AMD EPYC).", "Our DFT code, r²SCAN single point with density of states (4 atoms, 1,568 k-points): 23 s on 4 vCPUs (AMD EPYC).", "Our DFT code, r²SCAN+SOC single point with density of states (4 atoms, 1,568 k-points): 26 s on 16 vCPUs (AMD EPYC).", "Together these used 26 vCPU-minutes."]}}